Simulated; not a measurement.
{"formula": "C4H8Cl3GaO", "space_group": "P2_1/m", "property": "spin–orbit splittings at the band edges", "method": {"name": "r²SCAN with spin–orbit coupling", "program": "dft", "known_error": "In our tests on 11 semiconductors with no atom heavier than tellurium, r²SCAN's split-off energies were typically 5% under the measured ones (in Carrier and Wei, arXiv:cond-mat/0403409), while its gaps are usually too narrow, and its spin splittings have had only one test against measurement (Sakano et al., arXiv:1205.3005)."}, "notes": ["The bands, and so the gap, were made self-consistent with spin–orbit coupling, with no atom moved.", "The crystal has an inversion, which with time reversal keeps every level twofold, so no band's spins are split.", "Coordinates of k are in the reciprocal axes of the conventional cell.", "The remaining notes are on the crystal's structure and ground state.", "In a crystal of molecules, the gap in r²SCAN+rVV10 was typically 35 to 45% narrower than by G₀W₀ in our tests."], "caution": "The crystal's structure or ground state is in some doubt; see the notes after the results.", "values": {"r²SCAN_gap_without_the_coupling_eV": 5.61, "r²SCAN_gap_with_the_coupling_eV": 5.61, "valence_top_at": "near k = (0.42, 0, −0.08)", "conduction_bottom_at": "Γ", "valence_spin_splitting_meV": 0, "valence_spin_splitting_coefficient_α_eV_Å": 0, "conduction_spin_splitting_meV": 0, "conduction_spin_splitting_coefficient_α_eV_Å": 0}, "structure": {"cell": {"a": 6.02, "b": 10.485, "c": 6.862, "beta": 103.81}, "sites": [["Ga", "2e", 0.0784, 0.25, 0.4037], ["H", "4f", 0.1992, 0.1223, 0.8379], ["H", "4f", 0.2841, 0.64, 0.0814], ["H", "4f", 0.3819, 0.0579, 0.6911], ["H", "4f", 0.5416, 0.1379, 0.0928], ["C", "4f", 0.3534, 0.1379, 0.7834], ["C", "4f", 0.4419, 0.6761, 0.0507], ["O", "2e", 0.314, 0.25, 0.6514], ["Cl", "2e", 0.7618, 0.25, 0.4969], ["Cl", "4f", 0.146, 0.0778, 0.2576]], "relaxed_in": "r²SCAN+rVV10", "starting_structure": "a measured one from the Crystallography Open Database"}, "ground_state": {"method": "r²SCAN+rVV10", "program": "dft", "energy_above_hull_meV_per_atom": 76, "magnetic_order": "none"}, "notes_on_the_results": {"notes": ["Without the coupling, neither edge is a threefold level that lies clear of the other bands, so no split-off energy is given.", "The remaining notes are on the crystal's structure and ground state.", "The crystal's relaxation moved far from the starting structure.", "Its volume ends 7% smaller and its cell's c ends 6% shorter than in the measured structure from which it began. The calculation leaves out thermal and zero-point expansion."]}, "run_times": {"this_property": ["r²SCAN single point (34 atoms, 24 k-points): 24 s on 4 vCPUs (Intel Xeon).", "r²SCAN single point (34 atoms, 90 k-points): 7 s on 16 vCPUs (AMD EPYC).", "r²SCAN single point with band energies, 3 runs (34 atoms, 24 k-points): from 5 s (bands at 29 k-points) to 13 s (bands at 81 k-points) on 16 vCPUs, summing to 23 s.", "r²SCAN+SOC single point with band energies (34 atoms, 24 k-points, with a search for the band edges over many further k-points): 14 s on 16 vCPUs (AMD EPYC).", "Together these used 13 vCPU-minutes."]}}